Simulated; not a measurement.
{"formula": "C5H8O3S", "space_group": "P-1", "property": "electric field gradients and quadrupole couplings", "method": {"name": "r²SCAN+rVV10", "program": "dft", "known_error": "In our tests on 74 crystals, 83 quadrupole couplings of various elements lay typically 10% from the measured ones, and within 25% four times in five, though small ones can be far off."}, "notes": ["The gradients are for atoms at rest. Vzz is the tensor's principal value of largest size. A coupling is the size of eQVzz/h, for the isotope's tabulated quadrupole moment Q (Stone, IAEA, INDC(NDS)-0833, 2021). A site's number counts its element's sites in the structure's order.", "Our tests had no ²H. Where water or a CH₃, NH₃ or NH₄ group turns, a measured coupling is an average, and can be far smaller.", "The remaining notes are on the crystal's structure and ground state.", "In a crystal of molecules, the gap in r²SCAN+rVV10 was typically 35 to 45% narrower than by G₀W₀ in our tests."], "caution": "Some of these results are doubtful; see the notes after them.", "values": {"sites": {"C1": {"Vzz_1e21_V_per_m2": -1.44, "asymmetry": 0.87}, "C2": {"Vzz_1e21_V_per_m2": 1.91, "asymmetry": 0.57}, "C3": {"Vzz_1e21_V_per_m2": -0.91, "asymmetry": 0.58}, "C4": {"Vzz_1e21_V_per_m2": 2.16, "asymmetry": 0.31}, "C5": {"Vzz_1e21_V_per_m2": 5.05, "asymmetry": 0.24}, "H1": {"Vzz_1e21_V_per_m2": 2.69, "asymmetry": 0.03, "isotope": "2H", "quadrupole_coupling_size_MHz": 0.186, "highest_NQR_line_MHz": 0.141}, "H2": {"Vzz_1e21_V_per_m2": 2.77, "asymmetry": 0.03, "isotope": "2H", "quadrupole_coupling_size_MHz": 0.192, "highest_NQR_line_MHz": 0.145}, "H3": {"Vzz_1e21_V_per_m2": 2.67, "asymmetry": 0.05, "isotope": "2H", "quadrupole_coupling_size_MHz": 0.184, "highest_NQR_line_MHz": 0.14}, "H4": {"Vzz_1e21_V_per_m2": 2.62, "asymmetry": 0.04, "isotope": "2H", "quadrupole_coupling_size_MHz": 0.181, "highest_NQR_line_MHz": 0.137}, "H5": {"Vzz_1e21_V_per_m2": 2.74, "asymmetry": 0.04, "isotope": "2H", "quadrupole_coupling_size_MHz": 0.19, "highest_NQR_line_MHz": 0.144}, "H6": {"Vzz_1e21_V_per_m2": 2.62, "asymmetry": 0.01, "isotope": "2H", "quadrupole_coupling_size_MHz": 0.181, "highest_NQR_line_MHz": 0.137}, "H7": {"Vzz_1e21_V_per_m2": 2.68, "asymmetry": 0.0, "isotope": "2H", "quadrupole_coupling_size_MHz": 0.185, "highest_NQR_line_MHz": 0.139}, "H8": {"Vzz_1e21_V_per_m2": 2.74, "asymmetry": 0.02, "isotope": "2H", "quadrupole_coupling_size_MHz": 0.189, "highest_NQR_line_MHz": 0.143}, "O1": {"Vzz_1e21_V_per_m2": 12.4, "asymmetry": 0.06, "Vzz_axis": "towards a neighbouring S", "isotope": "17O", "quadrupole_coupling_size_MHz": 7.67, "highest_NQR_line_MHz": 2.3}, "O2": {"Vzz_1e21_V_per_m2": 12.2, "asymmetry": 0.11, "Vzz_axis": "towards a neighbouring S", "isotope": "17O", "quadrupole_coupling_size_MHz": 7.52, "highest_NQR_line_MHz": 2.25}, "O3": {"Vzz_1e21_V_per_m2": -18.4, "asymmetry": 0.38, "Vzz_axis": "at 90° to its shortest bond (to C)", "isotope": "17O", "quadrupole_coupling_size_MHz": 11.4, "highest_NQR_line_MHz": 3.33}, "S": {"Vzz_1e21_V_per_m2": -2.68, "asymmetry": 0.33, "isotope": "33S", "quadrupole_coupling_size_MHz": 4.51, "highest_NQR_line_MHz": 2.29}}}, "structure": {"cell": {"a": 5.592, "b": 5.684, "c": 10.498, "alpha": 104.92, "beta": 91.83, "gamma": 107.51}, "sites": [["C", "2i", 0.081, 0.407, 0.1501], ["C", "2i", 0.1698, 0.9043, 0.6653], ["C", "2i", 0.2004, 0.756, 0.8725], ["C", "2i", 0.1948, 0.5093, 0.2953], ["C", "2i", 0.2514, 0.9776, 0.8131], ["H", "2i", 0.1018, 0.6348, 0.3555], ["H", "2i", 0.1002, 0.5746, 0.114], ["H", "2i", 0.1924, 0.2994, 0.0923], ["H", "2i", 0.2076, 0.0718, 0.6273], ["H", "2i", 0.268, 0.8291, 0.9782], ["H", "2i", 0.2575, 0.7671, 0.611], ["H", "2i", 0.3105, 0.6337, 0.826], ["H", "2i", 0.3971, 0.6103, 0.3058], ["O", "2i", 0.2292, 0.3506, 0.5104], ["O", "2i", 0.2851, 0.0801, 0.2935], ["O", "2i", 0.3462, 0.2014, 0.8756], ["S", "2i", 0.1617, 0.2537, 0.3674]], "relaxed_in": "r²SCAN+rVV10", "starting_structure": "a measured one from the Crystallography Open Database"}, "ground_state": {"method": "r²SCAN+rVV10", "program": "dft", "energy_above_hull_meV_per_atom": 195, "magnetic_order": "none"}, "notes_on_the_results": {"notes": ["By Löwdin's projections, O1's p orbital along the axis of Vzz holds 1.45 electrons, and the two across it 1.77 each on average; O2's p orbital along the axis of Vzz holds 1.45 electrons, and the two across it 1.76 each on average; O3's p orbital along the axis of Vzz holds 1.85 electrons, and the two across it 1.43 each on average. These counts move charge from anions to cations, so they compare only between sites with like neighbours, and to about 0.03 electron. In our tests such counts followed large changes of a gradient, but not always those of about 10%.", "Where the asymmetry is near 1, Vzz's sign and axis say little.", "The remaining notes are on the crystal's structure and ground state.", "Its volume ends 6% smaller than in the measured structure from which it began. The calculation leaves out thermal and zero-point expansion."]}, "run_times": {"this_property": ["r²SCAN+rVV10 single point with electric field gradients (34 atoms, 126 k-points): 16 s on 16 vCPUs (AMD EPYC).", "r²SCAN+rVV10 single point (34 atoms, 126 k-points): 23 s on 16 vCPUs (AMD EPYC).", "Together these used 10 vCPU-minutes."]}}